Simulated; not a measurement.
{"material": "amorphous Nd₁O₀.₉₁N₀.₃₉ on 4H-SiC", "family": "amorphous insulators on GaN and silicon carbide", "design": {"channel": "4H-SiC", "host": "Nd", "guest": null, "share": 0.4, "nitrogen": 0.3}, "what": "one cell of amorphous Nd₁O₀.₉₁N₀.₃₉", "formula": "Nd40N16O36", "method": "Quenched from the melt with the learned potential PET-MAD, which also gave the vibrations, and relaxed with its cell in r²SCAN (our DFT code). The gap with vibrations is from one snapshot, so its difference from the gap at rest is noisy. A gap is at Γ. It passes over one filled level for every 20 anions, and up to as many empty ones that are spread over fewer than ten atoms. The optical permittivity is from r²SCAN in VASP.", "check_against_measurements": {"summary": "Barriers for holes were compared with 18 photoemission values from three groups, mostly of simple oxides on GaN. A change of insulator within one group's values was 0.63 eV off, against 1.03 eV for predicting no change, but among the metal oxides alone it was hardly better than predicting no change. Barriers for electrons failed the same check (1.6 eV off, no better than no change), and oxynitrides, the interface's own dipole and the other properties are unchecked.", "properties": {"barrier for holes": {"bar": "missed, with an error in a change of 0.63 eV, where 0.5 was allowed and predicting no change gives 1.03", "least_change_taken_as_resolved": "0.65 eV"}}, "failed": {"barrier for electrons": "an error in a change of 1.63 eV, against a bar of 0.50 and 1.60 for predicting no change"}}, "known_limit": "Against 12 measured cases on GaN and SiC, ten of this method's conduction edges were within about 0.8 eV, as often high as low. MgO's was about 3 eV too low, and that of an oxide of Al and Ti 1.5 eV too high. So a change in the barrier for electrons between insulators was no better than predicting none. Where our DFT code holds a lanthanide's 4f shell in the core, it uses pslibrary's PAW files with an added f projector. That projector was set by agreement with VASP, so a repeat in VASP isn't wholly independent.", "caveats": ["The learned potential treated Nd as La. DFT has Nd with its 4f shell in the core, so the edges leave out any 4f levels.", "By our own rule, a cell is partly crystallised if its cations' strongest Bragg peak is over half a perfect crystal's. Glassy ones have 0.15 to 0.4 of it, and some lie between.", "The hybrid's gaps of these glasses can miss those of real films by about 2 eV either way. Silica's is 9.9 eV against a measured 8.9 (Afanas'ev and Stesmans, 2000), and MgO's barriers on GaN are 2.3 eV for holes and 0.1 for electrons, against a measured 1.2 and 2.8 (Supardan and colleagues, 2019)."], "quench_ps": 13.8, "partly_crystallised": false, "density_g_cm3": 6.198, "optical_permittivity_zz": 5.016, "gap_ev": {"r2scan": 1.833, "hse06": 2.471, "dielectric_dependent_pbe0": 2.842, "dielectric_dependent_pbe0_with_vibrations": 2.779}, "cations": {"Nd": {"anions_around": 5.35, "median_bond_angstrom": 2.397}}, "largest_force_left_ev_angstrom": 0.045, "structure_from_learned_potential": {"lattice_angstrom": [[12.333, 0.0, 0.0], [0.0, 12.333, 0.0], [0.0, 0.0, 12.333]], "sites_fractional": [["Nd", 0.9309, 0.6328, 0.7782], ["Nd", 0.9037, 0.845, 0.9774], ["N", 0.1335, 0.9656, 0.6012], ["N", 0.0281, 0.5296, 0.6211], ["Nd", 0.9398, 0.899, 0.5814], ["O", 0.7713, 0.759, 0.8876], ["Nd", 0.6581, 0.8791, 0.1657], ["O", 0.5134, 0.204, 0.0765], ["Nd", 0.4202, 0.4343, 0.9123], ["Nd", 0.1352, 0.9078, 0.7919], ["O", 0.2851, 0.2881, 0.9677], ["N", 0.8144, 0.7011, 0.6266], ["Nd", 0.1571, 0.6259, 0.296], ["Nd", 0.6027, 0.1472, 0.917], ["O", 0.9409, 0.0229, 0.0192], ["N", 0.8028, 0.9813, 0.2418], ["O", 0.685, 0.0078, 0.0371], ["Nd", 0.2075, 0.5157, 0.6891], ["N", 0.8619, 0.4563, 0.3755], ["N", 0.1152, 0.2413, 0.5035], ["Nd", 0.2662, 0.3496, 0.4171], ["N", 0.1368, 0.0981, 0.8609], ["O", 0.9455, 0.0025, 0.421], ["N", 0.9832, 0.2636, 0.0547], ["N", 0.3333, 0.9164, 0.8019], ["O", 0.5174, 0.6837, 0.3844], ["N", 0.5583, 0.7735, 0.6742], ["O", 0.2919, 0.0586, 0.0937], ["Nd", 0.3242, 0.0868, 0.9061], ["O", 0.5338, 0.3123, 0.8297], ["Nd", 0.8513, 0.392, 0.93], ["Nd", 0.8588, 0.5824, 0.2071], ["Nd", 0.349, 0.2511, 0.1482], ["Nd", 0.6693, 0.6258, 0.9771], ["Nd", 0.6591, 0.5856, 0.6924], ["Nd", 0.6008, 0.8158, 0.4818], ["N", 0.7539, 0.4788, 0.0751], ["N", 0.3154, 0.5282, 0.3566], ["O", 0.0559, 0.7538, 0.9106], ["Nd", 0.9881, 0.3449, 0.6082], ["O", 0.1862, 0.8008, 0.3573], ["Nd", 0.1417, 0.6126, 0.0017], ["Nd", 0.7544, 0.0604, 0.3996], ["O", 0.5649, 0.7136, 0.1155], ["O", 0.528, 0.5872, 0.8505], ["O", 0.307, 0.6787, 0.6238], ["O", 0.9403, 0.2763, 0.7776], ["O", 0.6292, 0.0285, 0.7758], ["O", 0.765, 0.2162, 0.9495], ["Nd", 0.4576, 0.0775, 0.3882], ["Nd", 0.1003, 0.1095, 0.079], ["O", 0.0973, 0.9725, 0.2099], ["O", 0.9647, 0.6991, 0.3405], ["O", 0.3753, 0.1544, 0.7255], ["O", 0.3966, 0.2465, 0.3295], ["O", 0.5424, 0.1478, 0.5367], ["N", 0.0438, 0.5276, 0.1625], ["Nd", 0.9142, 0.1093, 0.8471], ["O", 0.456, 0.4383, 0.0959], ["Nd", 0.8085, 0.126, 0.1211], ["Nd", 0.4767, 0.9982, 0.6764], ["O", 0.7257, 0.2308, 0.2802], ["Nd", 0.1978, 0.163, 0.6612], ["Nd", 0.1097, 0.3231, 0.9026], ["Nd", 0.0029, 0.3518, 0.2218], ["O", 0.1525, 0.2322, 0.2414], ["Nd", 0.6256, 0.3526, 0.1419], ["O", 0.283, 0.0043, 0.3675], ["O", 0.5959, 0.4529, 0.5629], ["O", 0.2787, 0.5642, 0.8661], ["Nd", 0.6963, 0.3805, 0.4106], ["N", 0.922, 0.9316, 0.7703], ["Nd", 0.406, 0.7293, 0.7844], ["N", 0.3437, 0.4061, 0.5843], ["Nd", 0.9112, 0.6049, 0.4907], ["O", 0.8305, 0.7637, 0.1372], ["O", 0.5963, 0.9557, 0.3368], ["O", 0.4411, 0.9218, 0.5096], ["O", 0.1465, 0.3366, 0.721], ["Nd", 0.1136, 0.0902, 0.3879], ["Nd", 0.4934, 0.2988, 0.6444], ["Nd", 0.724, 0.8666, 0.7384], ["Nd", 0.2635, 0.893, 0.2093], ["N", 0.7815, 0.5316, 0.8223], ["Nd", 0.2638, 0.8532, 0.5151], ["O", 0.597, 0.4646, 0.2874], ["O", 0.2422, 0.7085, 0.146], ["O", 0.0308, 0.4978, 0.8923], ["Nd", 0.9499, 0.8719, 0.2696], ["Nd", 0.4276, 0.569, 0.5091], ["O", 0.7495, 0.9345, 0.5446], ["Nd", 0.4642, 0.5921, 0.2256]]}, "structure_after_r2scan": {"lattice_angstrom": [[12.083, 0.099, 0.423], [0.099, 11.88, -0.066], [0.423, -0.066, 12.279]], "sites_fractional": [["Nd", 0.9225, 0.6194, 0.7842], ["Nd", 0.8987, 0.8354, 0.9736], ["N", 0.1505, 0.9491, 0.5888], ["N", 0.0361, 0.5247, 0.6299], ["Nd", 0.9593, 0.8815, 0.5588], ["O", 0.7539, 0.7587, 0.8991], ["Nd", 0.6655, 0.8894, 0.1853], ["O", 0.4884, 0.259, 0.0509], ["Nd", 0.4075, 0.4034, 0.9373], ["Nd", 0.1344, 0.9037, 0.7817], ["O", 0.2549, 0.2719, 0.0014], ["N", 0.8136, 0.6858, 0.6325], ["Nd", 0.1506, 0.6466, 0.3014], ["Nd", 0.5969, 0.1351, 0.9314], ["O", 0.9315, 0.0175, 0.0127], ["N", 0.8188, 0.9997, 0.2428], ["O", 0.6484, 0.0293, 0.0717], ["Nd", 0.2206, 0.5051, 0.6873], ["N", 0.8661, 0.4504, 0.3702], ["N", 0.1281, 0.2256, 0.4997], ["Nd", 0.2742, 0.3503, 0.4149], ["N", 0.1279, 0.096, 0.8563], ["O", 0.9603, 0.0037, 0.4183], ["N", 0.971, 0.2654, 0.0733], ["N", 0.3394, 0.9255, 0.7939], ["O", 0.4728, 0.7235, 0.3935], ["N", 0.5575, 0.7863, 0.6769], ["O", 0.2981, 0.038, 0.0612], ["Nd", 0.3151, 0.1034, 0.8928], ["O", 0.4555, 0.2378, 0.8164], ["Nd", 0.8381, 0.3891, 0.9459], ["Nd", 0.8429, 0.5768, 0.2076], ["Nd", 0.3358, 0.1962, 0.166], ["Nd", 0.6356, 0.6152, 0.9858], ["Nd", 0.656, 0.5822, 0.7007], ["Nd", 0.6053, 0.8195, 0.4846], ["N", 0.7324, 0.4835, 0.0927], ["N", 0.2904, 0.5395, 0.3636], ["O", 0.0607, 0.7486, 0.9088], ["Nd", 0.0022, 0.3348, 0.6218], ["O", 0.2124, 0.8278, 0.3487], ["Nd", 0.1332, 0.6051, 0.009], ["Nd", 0.7675, 0.0689, 0.4135], ["O", 0.5511, 0.7448, 0.1248], ["O", 0.507, 0.572, 0.8468], ["O", 0.321, 0.6706, 0.6302], ["O", 0.9432, 0.2815, 0.791], ["O", 0.6358, 0.0253, 0.7817], ["O", 0.7598, 0.2074, 0.9431], ["Nd", 0.4759, 0.1, 0.4064], ["Nd", 0.091, 0.1056, 0.0692], ["O", 0.1087, 0.9633, 0.1941], ["O", 0.9816, 0.7432, 0.4056], ["O", 0.396, 0.1429, 0.5836], ["O", 0.4238, 0.2677, 0.3121], ["O", 0.6234, 0.2034, 0.4993], ["N", 0.0374, 0.5446, 0.1728], ["Nd", 0.9155, 0.1021, 0.8461], ["O", 0.4776, 0.5013, 0.08], ["Nd", 0.8005, 0.1449, 0.1251], ["Nd", 0.4847, 0.9923, 0.6843], ["O", 0.7039, 0.2451, 0.2665], ["Nd", 0.212, 0.1455, 0.641], ["Nd", 0.1067, 0.3296, 0.8992], ["Nd", 0.0129, 0.3564, 0.232], ["O", 0.1543, 0.2182, 0.2437], ["Nd", 0.5841, 0.3694, 0.1719], ["O", 0.331, 0.0416, 0.2989], ["O", 0.5997, 0.4577, 0.5705], ["O", 0.2458, 0.4936, 0.8818], ["Nd", 0.6901, 0.3745, 0.4115], ["N", 0.9279, 0.917, 0.7682], ["Nd", 0.4087, 0.7305, 0.7807], ["N", 0.3531, 0.4027, 0.5738], ["Nd", 0.9193, 0.5908, 0.4979], ["O", 0.8336, 0.766, 0.1536], ["O", 0.6145, 0.9673, 0.3575], ["O", 0.4503, 0.9309, 0.5132], ["O", 0.1586, 0.3217, 0.7184], ["Nd", 0.1378, 0.0671, 0.3802], ["Nd", 0.4982, 0.2962, 0.6347], ["Nd", 0.737, 0.862, 0.738], ["Nd", 0.2861, 0.8908, 0.1837], ["N", 0.7656, 0.5193, 0.8305], ["Nd", 0.2975, 0.8241, 0.5066], ["O", 0.5615, 0.4891, 0.3255], ["O", 0.2591, 0.6949, 0.1444], ["O", 0.0038, 0.4979, 0.9154], ["Nd", 0.9551, 0.8756, 0.2635], ["Nd", 0.4459, 0.555, 0.4881], ["O", 0.7611, 0.9283, 0.5451], ["Nd", 0.436, 0.6251, 0.2244]]}, "run_times": ["r²SCAN and HSE06 on the channel's crystal in our DFT code (8 atoms): 8 s on 16 vCPUs (Intel Xeon).", "melt, quench and vibrations of the glass with PET-MAD, 6 runs (92 atoms): 1,351 to 1,465 s each on 4 vCPUs (AMD EPYC).", "r²SCAN relaxation of the glass in our DFT code, 6 runs (92 atoms): 174 to 1,582 s each on 16 vCPUs (AMD EPYC, Intel Xeon).", "levels of the glass in our DFT code, once with HSE06 and twice with dielectric-dependent PBE0, 6 runs (92 atoms): 245 to 805 s each on 16 vCPUs (AMD EPYC, Intel Xeon).", "melt and quench of the insulator on the channel with PET-MAD, 10 runs (266 atoms): 757 to 1,638 s each on 16 vCPUs (AMD EPYC, Intel Xeon).", "r²SCAN relaxation of the stack in our DFT code, 10 runs (362 atoms): 244 to 1,199 s each on 16 vCPUs (AMD EPYC, Intel Xeon)."]}